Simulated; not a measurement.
{"formula": "Y8CN3S4", "space_group": "R-3m", "property": "electric field gradients and quadrupole couplings", "method": {"name": "r²SCAN", "program": "dft", "known_error": "In our tests on 74 crystals, 83 quadrupole couplings of various elements lay typically 10% from the measured ones, and within 25% four times in five, though small ones can be far off."}, "notes": ["The gradients are for atoms at rest. Vzz is the tensor's principal value of largest size. A coupling is the size of eQVzz/h, for the isotope's tabulated quadrupole moment Q (Stone, IAEA, INDC(NDS)-0833, 2021). A site's number counts its element's sites in the structure's order.", "At Y1, Y2, C, S1 and S2, a coarser mesh of k-points may change the gradient by up to a quarter, or by 0.04 × 10²¹ V/m² where it is small."], "caution": "Some of these results are doubtful; see the notes after them.", "values": {"sites": {"Y1": {"Vzz_1e21_V_per_m2": 0.56, "asymmetry": 0.0}, "Y2": {"Vzz_1e21_V_per_m2": -3.5, "asymmetry": 0.12}, "C": {"Vzz_1e21_V_per_m2": 0.24, "asymmetry": 0.0}, "N": {"Vzz_1e21_V_per_m2": -0.34, "asymmetry": 0.33, "Vzz_axis": "at right angles to c", "isotope": "14N", "quadrupole_coupling_size_MHz": 0.166, "highest_NQR_line_MHz": 0.139}, "S1": {"Vzz_1e21_V_per_m2": 1.76, "asymmetry": 0.0, "isotope": "33S", "quadrupole_coupling_size_MHz": 2.96, "highest_NQR_line_MHz": 1.48}, "S2": {"Vzz_1e21_V_per_m2": 1.71, "asymmetry": 0.12, "isotope": "33S", "quadrupole_coupling_size_MHz": 2.87, "highest_NQR_line_MHz": 1.44}}}, "structure": {"cell": {"a": 7.292, "c": 18.774}, "sites": [["Y", "6c", 0, 0, 0.2635], ["Y", "18h", 0.1665, 0.8335, 0.0704], ["C", "3a", 0, 0, 0], ["N", "9e", 0.5, 0, 0], ["S", "3b", 0, 0, 0.5], ["S", "9d", 0.5, 0, 0.5]], "relaxed_in": "r²SCAN", "starting_structure": "a calculated one from the Alexandria database"}, "ground_state": {"method": "r²SCAN", "program": "dft", "energy_above_hull_meV_per_atom": 15, "magnetic_order": "none"}, "notes_on_the_results": {"notes": ["At N, a coarser mesh of k-points changes the gradient by 7%.", "By Löwdin's projections, N's p orbital along the axis of Vzz holds 1.42 electrons, and the two across it 1.42 each on average. These counts move charge from anions to cations, so they compare only between sites with like neighbours, and to about 0.03 electron. In our tests an imbalance of under 0.2 electron followed the gradient poorly."]}, "run_times": {"this_property": ["r²SCAN single point with electric field gradients, 2 runs (16 atoms): 8 s (7×7×7 k-mesh) and 10 s (9×9×9 k-mesh) on 16 vCPUs (AMD EPYC).", "r²SCAN single point (16 atoms, 9×9×9 k-mesh): 18 s on 16 vCPUs (AMD EPYC).", "Together these used 9.6 vCPU-minutes."]}}